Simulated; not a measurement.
{"title": "First ligand exchange, on β-Si₃N₄(0001) with 6.0 NH₂ and 6.0 NH per nm²: SiI₄ binds at N–H and loses I as HI", "sort": "first ligand exchange", "process": "Steps of this sort occur in a precursor's half-cycle of atomic layer deposition. These molecules and this surface are one of many combinations that were calculated for comparison, and need not be a working process.", "equation": "N–H* + SiI₄ → N–SiI₃* + HI", "notation": "A star marks what is bound to the surface.", "surface": "β-Si₃N₄(0001) with 6.0 NH₂ and 6.0 NH per nm²", "molecules": ["SiI₄, silicon tetraiodide", "HI, hydrogen iodide"], "series": [{"series": "on several surfaces: SiI₄ binds at X–H and loses I as HI", "what_changes": "the surface", "here": "β-Si₃N₄(0001) with 6.0 NH₂ and 6.0 NH per nm²"}, {"series": "on β-Si₃N₄(0001) with 6.0 NH₂ and 6.0 NH per nm²: MI₄ binds at N–H and loses I as HI", "what_changes": "the central atom M", "here": "Si"}, {"series": "on β-Si₃N₄(0001) with 6.0 NH₂ and 6.0 NH per nm²: SiL₄ binds at N–H and loses L as HL", "what_changes": "the ligand L", "here": "I"}, {"series": "on β-Si₃N₄(0001) with 6.0 NH₂ and 6.0 NH per nm²: a precursor of Si binds at N–H and loses I as HI", "what_changes": "the rest of the precursor", "here": "SiI₄"}], "method": {"slab": "The slab was cut from the bulk crystal, with five atomic planes. Its lowest layers are held at the bulk's places, and their cut bonds are capped with H. Its top was annealed with the learned potential PET-MAD-S 1.6, and r²SCAN+rVV10 then chose among several forms. The cell has r²SCAN+rVV10's own lattice constants. The crystal's own narrow channels run straight through the slab, to its held back. For this record DFT relaxed all but the 60 held atoms of the slab's 159 (Si₄₅N₆₉H₄₅), in a periodic cell of 13.16 by 13.16 Å at 120° (1.50 nm²) that is 27.5 Å high.", "dft": "Plane-wave PAW DFT in our DFT code, with a cutoff of 510 eV (around which the plane waves fade out), the Γ point alone, Gaussian smearing of 0.01 eV and a dipole correction. Each gas is one molecule in a box, at the same cutoff. Structures were converged on r²SCAN+rVV10's own forces, to 0.03 eV/Å unless a doubt says otherwise, by our optimiser, in which a learned potential only chooses the next point. Each energy is then a single point with a search for lower electronic states, magnetic ones included. The values in HSE06-D3(BJ), rev-vdW-DF2 and RPBE are such single points on r²SCAN+rVV10's structures, and not those methods' own minima or saddles. RPBE has no dispersion term, so can put a state that dispersion binds, as it does a large adsorbed molecule, far too high.", "search": "Paths were searched with the potential PET-MAD (PET-MAD-S 1.6, learned from r²SCAN without spin), with D3(BJ) added. From 16 choices of reacting atoms it relaxed 195 poses with the bonds half made, tried to climb from 26 of them to saddles, and drove the bonds from 20 other starts, and found 26 paths, repeats included. The choices were of these sorts: at an NH₂ bonded to one Si, with that group's own hydrogen; at an NH₂ bonded to one Si, with the proton brought to an NH bonded to two Si; at an NH₂ bonded to one Si, with the proton brought to an NH₂ bonded to one Si; at an NH bonded to two Si, with that group's own hydrogen; at an NH bonded to two Si, with the proton brought to an NH₂ bonded to one Si; at an NH bonded to two Si, with the proton brought to an NH bonded to two Si. A second learned potential made 137 further searches for saddles and relaxed 200 poses of the adsorbed gas. The path that is given began as the second potential's proposal. 10 of the lowest paths were then tried in DFT. Each saddle has a negative curvature in DFT, and was followed down on both sides. A lower path, or another reaction altogether, may exist. Any barrier between the gas and the path's start wasn't searched for in DFT.", "clusters": "A value “on a cluster” is the slab's in HSE06-D3(BJ), plus the named method's less HSE06-D3(BJ)'s on H11I4N3Si4, which is cut from each structure around the reacting atoms, with H on its 8 cut bonds. A gas is its own cluster. Those runs are our DFT code's, all-electron and scalar-relativistic, with the functionals in x2c-TZVPPall with added diffuse functions, and with no counterpoise correction. Whatever the cluster leaves out, such as most of a molecule's binding by dispersion, stays the hybrid's. As a test of the cut, the change from r²SCAN+rVV10 to HSE06-D3(BJ) in the barrier differs by 0.11 eV between cluster and slab, or 11% of that value.", "zero_point_terms": "They are harmonic, from the vibrations of 13 atoms at and around the reacting bonds, with all the others held. Each is for r²SCAN+rVV10's own states, and needn't suit a method whose value is between others.", "warnings": "The optimiser's points go through the program's interface for dynamics, which can warn of a trajectory's energy whenever the search jumps to an unrelated structure. A real change of electronic state at a given structure shows against its single point, and is then listed as a doubt."}, "known_errors": ["This sort of step missed our check against measurements. Against 4 measured apparent activation energies, of silanes with silica's OH and of water with Al–CH₃, with zero-point terms added, r²SCAN+rVV10 was off by 0.27 eV on average (31% of their mean size), and too low in 2. On the same structures the error was 0.26 eV (30%) in HSE06-D3(BJ), 0.28 eV (33%) in rev-vdW-DF2, 0.48 eV (56%) in RPBE. Of 5 differences over 0.3 eV between those cases, r²SCAN+rVV10 had the right sign in 3, and was off by 0.45 eV (55%) on average. One reference was measured in supercritical CO₂, and one is our slope through two measured rates. No barrier of a metal precursor, or on a nitride, was checked. As a rough test of energies, one molecule's ligand exchanges in r²SCAN+rVV10 released this share of a whole cycle's measured heat, which includes the film's condensation: 72% for Al₂O₃.", "In 97 random steps of this kind, searched with one potential, a second search with twice the tries found a path more than 0.1 eV lower, or one with no barrier, in 16, where barriers averaged 0.9 eV. Three slower ones hadn't ended, and neither search can find a mechanism that wasn't among its routes.", "On our structures, mostly of non-metals, VASP's single points repeated 133 of r²SCAN+rVV10's barriers to 0.008 eV on average (1% of their mean size), and 159 reaction energies to 0.012 eV (1%). A finer k-mesh moved such values by under 0.01 eV on average (under 1%), and by 0.17 eV at most.", "Energies are electronic ones, extrapolated to no smearing, with no zero-point, thermal or entropy terms and no spin–orbit coupling. They hold for this slab and coverage, and the slab's size wasn't varied for this case."], "reacting_bonds": {"site_and_mechanism": "at an NH₂ bonded to one Si, with the proton brought to an NH bonded to two Si (as the search began, since a pair that it drew together doesn't meet on the path)", "bonds_to_form": ["Si160–N134"], "bonds_to_break": ["N134–H137", "Si160–I161"], "pairs_that_the_search_drew_together": ["H137–I161", "H137–N104"]}, "outcome": "Three saddles were found on the path.", "values": [{"quantity": "barrier"}, {"quantity": "saddle's energy from the gas"}, {"quantity": "reverse barrier"}, {"quantity": "largest rise"}, {"quantity": "adsorption energy", "definition": "The energy of the path's start less that of the reactants apart. It's negative where the gas binds, before it reacts. Only places near the reacting sites were searched.", "eV": {"r²SCAN+rVV10": -0.51, "HSE06-D3(BJ)": -0.72, "rev-vdW-DF2": -0.45, "RPBE": 0.25, "ωB97M-V on a cluster": -0.66}, "agreement": "The slab's 3 methods with dispersion agree on the sign, and span 0.27 eV, or 53% of r²SCAN+rVV10's value. RPBE, without dispersion, has the opposite sign to r²SCAN+rVV10.", "zero_point_term_to_add_eV": {"r²SCAN+rVV10": 0.01}}, {"quantity": "reaction energy", "definition": "The energy of the products apart less that of the reactants apart. It's negative where the step releases energy. The surface after was relaxed from this path's end, and may not be in its lowest form.", "eV": {"r²SCAN+rVV10": -0.36, "HSE06-D3(BJ)": -0.63, "rev-vdW-DF2": -0.3, "RPBE": 0.57, "ωB97M-V on a cluster": -0.64}, "agreement": "The slab's 3 methods with dispersion agree on the sign, and span 0.33 eV, or 92% of r²SCAN+rVV10's value. RPBE, without dispersion, has the opposite sign to r²SCAN+rVV10.", "zero_point_term_to_add_eV": {"r²SCAN+rVV10": -0.16}}, {"quantity": "reaction energy before anything leaves", "definition": "The energy of the path's end less that of the reactants apart. At the path's end the acid is a salt, with its proton on N104, 7.2 Å from the halide.", "eV": {"r²SCAN+rVV10": -0.79, "HSE06-D3(BJ)": -1.19, "rev-vdW-DF2": -0.61, "RPBE": 0.78, "ωB97M-V on a cluster": -1.13}, "agreement": "The slab's 3 methods with dispersion agree on the sign, and span 0.58 eV, or 73% of r²SCAN+rVV10's value. RPBE, without dispersion, has the opposite sign to r²SCAN+rVV10.", "zero_point_term_to_add_eV": {"r²SCAN+rVV10": 0.05}}, {"quantity": "desorption energy of what leaves", "definition": "The energy of the products apart less that of the path's end. It includes the surface's relaxation afterwards, and no barrier to it was searched for. At the path's end the acid is a salt, with its proton on N104, 7.2 Å from the halide.", "eV": {"HSE06-D3(BJ)": 0.57, "rev-vdW-DF2": 0.31, "RPBE": -0.21, "ωB97M-V on a cluster": 0.49}, "zero_point_term_to_add_eV": {"r²SCAN+rVV10": -0.21}}], "notes": ["A separate search over sites and conformers found no product of this equation alone that lies more than 0.05 eV below this path's.", "DFT's first path began with a bond already parted or formed, and the way there raised its top to +0.51 eV from the reactants apart in r²SCAN+rVV10. It then tried the proposed paths that start whole and whose saddles lay below that. That gave a path whose saddles and end reach +0.20 eV, and whose last energy, with any further reactions, is -0.38 eV. It was less sound or not clearly better, so this record gives the first. The first's last energy is -0.36 eV."], "states": {"about": "All of these are r²SCAN+rVV10's, unless a key names another method. An atom's number is its place in the cell, and a bonded neighbour is any atom within about 1.3 times the sum of the covalent radii, which at a saddle can be a mere contact. Energies count from the surface before the step, with any arriving gas far away. An imaginary wavenumber is from DFT's curvature along a direction that the optimiser's model gave, so its size is a lower limit. Stiff vibrations are the harmonic ones above 1300 cm⁻¹, of the atoms around the reacting bonds alone. A slab's gap and edges are those of the whole thin slab at its k-points, surface states and underside included, so they aren't the material's own. Where a molecule has no bound empty level, its LUMO is a state of its box. The dipole is the whole cell's, and is positive where its positive end is on top.", "in_order": [{"state": "the surface before the step", "is": "a minimum", "lengths_Å": {"N134–H137": 1.01, "H137–N104": 3.8}, "stiff_vibrations_per_cm": [1537, 3417, 3520, 3625], "bonded_neighbours_Å": {"N104": "H128 1.02, Si68 1.71, Si91 1.71", "N134": "H140 1.01, H137 1.01, Si86 1.73", "H137": "N134 1.01"}, "bader_charges_e": {"N104": -2.03, "N134": -1.57, "H137": 0.36}, "gap_eV": {"r²SCAN+rVV10": 3.73, "HSE06-D3(BJ)": 4.21}, "band_edges_from_the_vacuum_eV": {"r²SCAN+rVV10": {"highest_filled": -4.25, "lowest_empty": -0.52}, "HSE06-D3(BJ)": {"highest_filled": -4.84, "lowest_empty": -0.63}}, "dipole_e_Å": 0.76}, {"state": "the arriving gas", "is": "a molecule of SiI₄", "lengths_Å": {"Si160–I161": 2.44}, "bonded_neighbours_Å": {"Si160": "I162 2.44, I163 2.44, I164 2.44, I161 2.44", "I161": "Si160 2.44"}, "bader_charges_e": {"Si160": 2.04, "I161": -0.51}, "homo_lumo_gap_eV": {"r²SCAN+rVV10": 3.63, "HSE06-D3(BJ)": 4.25}}, {"state": "the path's start", "is": "a minimum", "energy_eV": -0.51, "lengths_Å": {"Si160–N134": 3.94, "N134–H137": 1.01, "Si160–I161": 2.42, "H137–I161": 3.63, "H137–N104": 2.28}, "stiff_vibrations_per_cm": [1531, 3427, 3512, 3615], "bonded_neighbours_Å": {"N104": "H128 1.02, Si68 1.71, Si91 1.71", "N134": "H137 1.01, H140 1.01, Si86 1.72", "H137": "N134 1.01", "Si160": "I161 2.42, I164 2.44, I163 2.45, I162 2.46", "I161": "Si160 2.42"}, "bader_charges_e": {"N104": -2.03, "N134": -1.57, "H137": 0.4, "Si160": 2.0, "I161": -0.47, "sum over the atoms from the gas": 0.01}, "gap_eV": {"r²SCAN+rVV10": 1.18, "HSE06-D3(BJ)": 1.97}, "dipole_e_Å": 0.62}, {"state": "saddle 1", "is": "a saddle", "energy_eV": 0.51, "lengths_Å": {"Si160–N134": 2.12, "N134–H137": 1.03, "Si160–I161": 2.56, "H137–I161": 3.83, "H137–N104": 2.06}, "angles_deg": {"H137–N134–Si160": 104, "I161–Si160–N134": 85}, "imaginary_wavenumber_per_cm": 29, "stiff_vibrations_per_cm": [1561, 3250, 3332, 3373], "bonded_neighbours_Å": {"N104": "H128 1.02, Si68 1.72, Si91 1.73", "N134": "H140 1.02, H137 1.03, Si86 1.88, Si160 2.12", "H137": "N134 1.03", "Si160": "N134 2.12, I162 2.47, I163 2.54, I161 2.56, I164 2.62", "I161": "Si160 2.56"}, "bader_charges_e": {"N104": -2.02, "N134": -1.6, "H137": 0.44, "Si160": 1.89, "I161": -0.48}, "gap_eV": {"r²SCAN+rVV10": 1.65, "HSE06-D3(BJ)": 2.43}, "dipole_e_Å": -0.45}, {"state": "intermediate 1", "is": "a minimum", "energy_eV": 0.04, "lengths_Å": {"Si160–N134": 1.89, "N134–H137": 1.05, "Si160–I161": 2.68, "H137–I161": 4.21, "H137–N104": 1.85}}, {"state": "saddle 2", "is": "a saddle", "energy_eV": 0.19, "lengths_Å": {"Si160–N134": 1.84, "N134–H137": 1.28, "Si160–I161": 2.75, "H137–I161": 4.38, "H137–N104": 1.36}, "angles_deg": {"H137–N134–Si160": 116, "I161–Si160–N134": 94}, "imaginary_wavenumber_per_cm": 1059, "stiff_vibrations_per_cm": [1544, 1615, 3129, 3312], "bonded_neighbours_Å": {"N104": "H128 1.04, H137 1.36, Si68 1.77, Si91 1.78", "N134": "H140 1.03, H137 1.28, Si160 1.84, Si86 1.85", "H137": "N134 1.28, N104 1.36", "Si160": "N134 1.84, I162 2.54, I164 2.56, I163 2.62, I161 2.75", "I161": "Si160 2.75"}, "bader_charges_e": {"N104": -1.93, "N134": -1.83, "H137": 0.5, "Si160": 1.95, "I161": -0.52}, "gap_eV": {"r²SCAN+rVV10": 1.93, "HSE06-D3(BJ)": 2.56}, "dipole_e_Å": -0.62}, {"state": "intermediate 2", "is": "a minimum", "energy_eV": -0.1, "lengths_Å": {"Si160–N134": 1.76, "N134–H137": 1.87, "Si160–I161": 2.82, "H137–I161": 4.93, "H137–N104": 1.04}}, {"state": "saddle 3", "is": "a saddle", "energy_eV": -0.09, "lengths_Å": {"Si160–N134": 1.75, "N134–H137": 1.89, "Si160–I161": 3.11, "H137–I161": 5.08, "H137–N104": 1.04}, "angles_deg": {"H137–N134–Si160": 113, "I161–Si160–N134": 91}, "imaginary_wavenumber_per_cm": 46, "stiff_vibrations_per_cm": [1615, 2952, 3040, 3370], "bonded_neighbours_Å": {"N104": "H137 1.04, H128 1.05, Si68 1.82, Si91 1.83", "N134": "H140 1.03, Si160 1.75, Si86 1.78", "H137": "N104 1.04", "Si160": "N134 1.75, I162 2.50, I164 2.52, I163 2.58, I161 3.11", "I161": "Si160 3.11"}, "bader_charges_e": {"N104": -1.8, "N134": -1.96, "H137": 0.47, "Si160": 2.14, "I161": -0.63}, "gap_eV": {"r²SCAN+rVV10": 1.97, "HSE06-D3(BJ)": 2.59}, "dipole_e_Å": -0.87}, {"state": "the path's end", "is": "a minimum", "energy_eV": -0.79, "lengths_Å": {"Si160–N134": 1.71, "N134–H137": 1.92, "Si160–I161": 5.27, "H137–I161": 7.25, "H137–N104": 1.03}, "stiff_vibrations_per_cm": [1616, 2972, 3169, 3325], "bonded_neighbours_Å": {"N104": "H137 1.03, H128 1.05, Si68 1.82, Si91 1.84", "N134": "H140 1.03, Si160 1.71, Si86 1.77", "H137": "N104 1.03", "Si160": "N134 1.71, I164 2.44, I163 2.45, I162 2.45", "I161": "none"}, "bader_charges_e": {"N104": -1.79, "N134": -1.99, "H137": 0.46, "Si160": 2.43, "I161": -0.79}, "gap_eV": {"r²SCAN+rVV10": 1.85, "HSE06-D3(BJ)": 2.44}, "dipole_e_Å": -0.93}, {"state": "the surface after the step", "is": "a minimum", "lengths_Å": {"Si160–N134": 1.67}, "stiff_vibrations_per_cm": [1314, 2894, 3303], "bonded_neighbours_Å": {"N104": "H128 1.03, Si68 1.72, Si91 1.73", "N134": "H140 1.05, Si160 1.67, Si86 1.75", "Si160": "N134 1.67, I162 2.46, I164 2.46, I163 2.48"}, "bader_charges_e": {"N104": -2.01, "N134": -2.07, "Si160": 2.45}, "gap_eV": {"r²SCAN+rVV10": 2.36, "HSE06-D3(BJ)": 3.16}, "band_edges_from_the_vacuum_eV": {"r²SCAN+rVV10": {"highest_filled": -4.92, "lowest_empty": -2.56}, "HSE06-D3(BJ)": {"highest_filled": -5.52, "lowest_empty": -2.36}}, "dipole_e_Å": 0.2}, {"state": "the leaving gas", "is": "a molecule of HI", "lengths_Å": {"H137–I161": 1.61}, "stiff_vibrations_per_cm": [2320], "bonded_neighbours_Å": {"H137": "I161 1.61", "I161": "H137 1.61"}, "bader_charges_e": {"H137": -0.06, "I161": 0.06}, "homo_lumo_gap_eV": {"r²SCAN+rVV10": 5.62, "HSE06-D3(BJ)": 6.2}}]}, "structures": {"about": "Positions in Å of the reacting groups and the atoms that hold them, with the vacuum along +z. The slab is periodic in its plane, so two bonded atoms may be printed a cell apart. The minima and saddles are r²SCAN+rVV10's.", "the path's start": "Si68 2.67 7.40 11.56; Si86 1.53 9.81 13.01; Si91 1.14 5.16 13.02; N104 2.17 6.53 12.94; H128 2.92 6.50 13.63; N134 2.09 8.98 14.42; H137 1.75 8.05 14.58; H140 2.03 9.55 15.25; Si160 2.73 8.55 18.28; I161 4.58 7.90 16.85; I162 2.28 10.95 17.95; I163 0.71 7.31 17.66; I164 3.22 8.17 20.63", "saddle 1": "Si68 2.66 7.39 11.57; Si86 1.51 9.84 13.05; Si91 1.13 5.13 13.02; N104 2.16 6.52 12.97; H128 2.96 6.38 13.60; N134 1.98 8.87 14.59; H137 1.61 7.93 14.37; H140 2.99 8.75 14.47; Si160 1.93 8.94 16.72; I161 4.46 9.25 16.56; I162 1.22 11.21 17.41; I163 -0.26 7.66 16.62; I164 2.36 7.79 19.03", "saddle 2": "Si68 2.68 7.41 11.55; Si86 1.52 9.83 13.04; Si91 1.12 5.15 13.03; N104 2.18 6.58 13.04; H128 3.04 6.30 13.54; N134 2.04 8.75 14.45; H137 1.91 7.61 13.87; H140 3.06 8.83 14.38; Si160 1.85 8.75 16.28; I161 4.29 9.94 16.72; I162 0.86 10.82 17.37; I163 -0.43 7.55 16.72; I164 2.99 6.64 17.19", "saddle 3": "Si68 2.70 7.43 11.53; Si86 1.53 9.83 13.09; Si91 1.09 5.07 13.02; N104 2.18 6.54 13.02; H128 3.04 6.25 13.55; N134 2.04 8.91 14.53; H137 1.78 7.26 13.65; H140 3.06 8.89 14.46; Si160 1.80 8.83 16.26; I161 4.57 10.15 16.76; I162 1.05 10.86 17.50; I163 -0.43 7.63 16.75; I164 3.07 6.87 17.21", "the path's end": "Si68 2.70 7.43 11.51; Si86 1.55 9.86 13.03; Si91 1.08 5.05 13.02; N104 2.17 6.53 13.00; H128 3.02 6.26 13.54; N134 2.16 8.95 14.42; H137 1.75 7.25 13.61; H140 3.16 8.88 14.21; Si160 2.06 8.96 16.13; I161 6.64 11.44 16.94; I162 2.11 11.15 17.23; I163 0.05 7.85 16.98; I164 4.01 7.73 16.94"}, "run_times": ["search for the step's paths with the learned potential PET-MAD and D3(BJ) (164 atoms): 9,987 s on 16 vCPUs (Intel Xeon).", "first guesses at the step's saddles with the learned potential PET-MAD and D3(BJ) (164 atoms): 679 s on 16 vCPUs (Intel Xeon).", "searches for saddles and their ends with a learned potential, and not DFT, 3 runs (164 atoms): 18 to 419 s each on one shared H100.", "turning groups about their bonds, with no energies: 4 s on 4 vCPUs (AMD EPYC).", "relaxations with a learned potential, and not DFT, 2 runs (162 to 164 atoms): 18 to 38 s each on one shared H100.", "checks of the proposed structures with the learned potential PET-MAD and D3(BJ), 2 runs (164 atoms): 35 to 503 s each on 8 vCPUs (AMD EPYC, Intel Xeon).", "r²SCAN+rVV10 relaxation in our DFT code, with the learned potential PET-MAD choosing the steps, 10 runs (159 to 164 atoms): 34 to 423 s each on 16 vCPUs (AMD EPYC, Intel Xeon).", "r²SCAN+rVV10 single point in our DFT code, with a search for lower electronic states, 26 runs (159 to 164 atoms): 46 to 171 s each on 16 vCPUs (AMD EPYC, AMD EPYC 9755, Intel Xeon, Intel Xeon 6975P-C).", "r²SCAN+rVV10 relaxation of a molecule in our DFT code, with the learned potential PET-MAD choosing the steps, 3 runs (2 to 5 atoms): 17 to 49 s each on 8 vCPUs (AMD EPYC, Intel Xeon).", "r²SCAN+rVV10 single point of a molecule in our DFT code, with a search for lower electronic states, 3 runs (2 to 5 atoms): 14 to 54 s each on 8 vCPUs (AMD EPYC, Intel Xeon).", "r²SCAN+rVV10 search for saddles and their ends in our DFT code, with the learned potential PET-MAD choosing the steps, 3 runs (164 atoms): 1,595 to 2,359 s each on 16 vCPUs (AMD EPYC, Intel Xeon).", "search for the lowest product with the learned potential PET-MAD and D3(BJ) (164 atoms): 569 s on 16 vCPUs (AMD EPYC).", "rev-vdW-DF2 single point of a molecule in our DFT code, with a search for lower electronic states, 3 runs (2 to 5 atoms): 12 to 103 s each on 8 vCPUs (AMD EPYC, Intel Xeon).", "RPBE single point of a molecule in our DFT code, with a search for lower electronic states, 3 runs (2 to 5 atoms): 7 to 48 s each on 8 vCPUs (AMD EPYC, Intel Xeon).", "HSE06-D3(BJ) single point of a molecule in our DFT code, with a search for lower electronic states (5 atoms): 11 s on one H100.", "HSE06-D3(BJ) single point of a molecule in our DFT code, with a search for lower electronic states, 2 runs (2 atoms): 12 to 48 s each on 8 vCPUs (AMD EPYC, Intel Xeon).", "rev-vdW-DF2 single point in our DFT code, with a search for lower electronic states (159 atoms): 31 s on 16 vCPUs (AMD EPYC).", "RPBE single point in our DFT code, with a search for lower electronic states (159 atoms): 21 s on 16 vCPUs (AMD EPYC).", "HSE06-D3(BJ) single point in our DFT code, with a search for lower electronic states (159 atoms): 18 s on one H200.", "rev-vdW-DF2 single points on 6 structures in our DFT code, with a search for lower electronic states (164 atoms): 408 s on 16 vCPUs (AMD EPYC).", "RPBE single points on 6 structures in our DFT code, with a search for lower electronic states (164 atoms): 250 s on 16 vCPUs (AMD EPYC).", "HSE06-D3(BJ) single points on 6 structures in our DFT code, with a search for lower electronic states (164 atoms): 110 s on one H100.", "r²SCAN+rVV10 force constants by finite differences in our DFT code, 14 runs (159 to 164 atoms): 405 to 2,025 s each on 16 vCPUs (AMD EPYC, AMD EPYC 9755, Intel Xeon).", "r²SCAN+rVV10 force constants by finite differences in our DFT code, 3 runs (2 to 5 atoms): 23 to 126 s each on 8 vCPUs (AMD EPYC).", "rev-vdW-DF2 single points on 7 structures in our DFT code, with a search for lower electronic states (164 atoms): 1,408 s on 16 vCPUs (Intel Xeon).", "RPBE single points on 7 structures in our DFT code, with a search for lower electronic states (164 atoms): 318 s on 16 vCPUs (Intel Xeon).", "HSE06-D3(BJ) single points on 7 structures in our DFT code, with a search for lower electronic states (164 atoms): 144 s on one H100.", "single points of a molecule or a capped cluster in HSE06-D3(BJ), ωB97M-V, r²SCAN+rVV10, in a triple-zeta basis, in our DFT code, 9 runs (2 to 22 atoms): 4 to 117 s each on 8 vCPUs (AMD EPYC, Intel Xeon)."]}